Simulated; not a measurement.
{"formula": "Y3ScS6", "space_group": "P2_1/m", "property": "band gap under pressure", "method": {"name": "r²SCAN, from cells of slightly less and more volume with the shape and atoms relaxed, at 0 K", "program": "dft", "known_error": "In our tests of r²SCAN on nine mostly stiff crystals without moments, the gap's dE/d ln V was on average 1.0 eV from the measured one and its dE/dP 7 meV per GPa, though a soft crystal's error per GPa can be many times that."}, "notes": ["The remaining notes are on the crystal's structure and ground state.", "The gap in r²SCAN is typically 20 to 30% too narrow, by our tests."], "structure": {"cell": {"a": 10.799, "b": 3.874, "c": 11.169, "beta": 108.26}, "sites": [["Y", "2e", 0.0471, 0.25, 0.1974], ["Y", "2e", 0.4388, 0.25, 0.3343], ["Y", "2e", 0.6845, 0.25, 0.0089], ["Sc", "2e", 0.1538, 0.25, 0.5825], ["S", "2e", 0.1107, 0.25, 0.9585], ["S", "2e", 0.3858, 0.25, 0.56], ["S", "2e", 0.4787, 0.25, 0.1131], ["S", "2e", 0.7447, 0.25, 0.7752], ["S", "2e", 0.8099, 0.25, 0.2633], ["S", "2e", 0.92, 0.25, 0.5908]], "relaxed_in": "r²SCAN", "starting_structure": "a guess, made by putting other elements into another crystal's structure, and relaxing or resizing it with learned potentials"}, "values": {"gap_slope_with_pressure_meV_per_GPa": -33.2, "gap_slope_with_log_volume_eV": 2.66, "least_direct_gap_slope_with_log_volume_eV": 2.66, "hydrostatic_bulk_modulus_GPa": 80.1}, "ground_state": {"method": "r²SCAN", "program": "dft", "energy_above_hull_meV_per_atom": 12, "band_gap_eV": 1.33, "magnetic_order": "none"}, "notes_on_the_results": {"notes": ["With 2% less and more volume (steps of 0.02 in ln V), and the shape and atoms relaxed, the pressure changes by +1.67 and −1.53 GPa, which is a bulk modulus of 80.1 GPa. Each 1% of volume changes a by 0.31%, b by 0.38% and c by 0.30%, and the angles too.", "The r²SCAN gap changes by −55 meV when squeezed and by +52 meV when stretched, so dE/d ln V is 2.66 eV and dE/dP is −33.2 meV per GPa.", "The gap stays direct, so the least direct gap has nearly the same slope."]}, "run_times": {"this_property": ["r²SCAN relaxation in a fixed cell, 7 runs (20 atoms, 90 k-points): from 14 s (1 step) to 26 s (4 steps) on 16 vCPUs (AMD EPYC), summing to 2.4 min.", "r²SCAN single point with band energies, 3 runs (20 atoms, 24 k-points, bands at 32 k-points): 9 to 10 s each on 16 vCPUs (AMD EPYC), summing to 29 s.", "Together these used 46 vCPU-minutes."]}}